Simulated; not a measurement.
{"series": "added I, on bare Nb(110)", "what_changes": "the coverage", "about": "These values are gathered from the members' own records, and the series may have further members that aren't given here. A pair of members is compared in the methods that have both. The methods disagree on it if two put it in opposite orders, each by more than any stated margin, and it's otherwise too close to tell if one is within that margin. Signs are counted likewise. A percentage is null where the mean size is within the margin. Agreement between methods doesn't show that they're right.", "quantities": [{"quantity": "the mean energy of 1/2 I₂(g) → I(surface), in eV", "methods_and_checks": ["r²SCAN+rVV10, on the lowest structures that a search on learned potentials and DFT's relaxations found. A mean or a change counts from the starting surface. RPBE and rev-vdW-DF2 are single points on the r²SCAN+rVV10 structures and lattice, and of those only rev-vdW-DF2 has dispersion. The cell keeps the untreated lattice, so a modified layer can be strained. Energies have no zero-point, thermal or spin–orbit terms, and none is a barrier. Against measurements, r²SCAN+rVV10 overbound atoms on metals by a mean 12% of their bonds (28% for halogens), where RPBE erred by 5%, and its shifts of levels were off by 38%. Both missed our marks."], "members": [{"member": "1.1 per nm², or 1/12 for each (1×1) cell of the unreconstructed face", "note": "The added atoms lie on the surface, and break none of its back bonds.", "r²SCAN+rVV10": -3.26, "RPBE": -2.44, "rev-vdW-DF2": -2.93}, {"member": "3.3 per nm², or 1/4 for each (1×1) cell of the unreconstructed face", "note": "The added atoms lie on the surface, and break none of its back bonds.", "r²SCAN+rVV10": -3.25, "RPBE": -2.41, "rev-vdW-DF2": -2.92}, {"member": "4.3 per nm², or 1/3 for each (1×1) cell of the unreconstructed face", "note": "The added atoms lie on the surface, and break none of its back bonds.", "r²SCAN+rVV10": -3.2, "RPBE": -2.35, "rev-vdW-DF2": -2.87}, {"member": "6.5 per nm², or 1/2 for each (1×1) cell of the unreconstructed face", "note": "The added atoms lie on the surface, and break none of its back bonds.", "r²SCAN+rVV10": -2.94, "RPBE": -2.07, "rev-vdW-DF2": -2.66}, {"member": "9.8 per nm², or 3/4 for each (1×1) cell of the unreconstructed face", "note": "Back bonds broken in the cell: 5. Added atoms that lie beneath a neighbour: 0. Atoms other than H, N, O, S and halogens that lie over 1.2 Å from the starting places that they best match: 1 Nb (up to 5.3 Å; 1 lifted by over 1.5 Å, and at most 2.3). New bonds among the surface's own atoms: 2 Nb–Nb.", "r²SCAN+rVV10": -2.2, "RPBE": -1.36, "rev-vdW-DF2": -1.96}, {"member": "13.0 per nm², or 1 for each (1×1) cell of the unreconstructed face", "note": "Back bonds broken in the cell: 14. Added atoms that lie beneath a neighbour: 1. Atoms other than H, N, O, S and halogens that lie over 1.2 Å from the starting places that they best match: 3 Nb (up to 5.4 Å; 3 lifted by over 1.5 Å, and at most 4.6). New bonds among the surface's own atoms: 5 Nb–Nb.", "r²SCAN+rVV10": -1.79, "RPBE": -1.04, "rev-vdW-DF2": -1.58}], "agreement": {"margin": 0.03, "all methods": {"on_each_member's_sign": {"agree": 6, "disagree": 0}, "on_each_pair's_order": {"agree": 14, "disagree": 0, "too_close_to_tell": 1}}, "RPBE against r²SCAN+rVV10": {"on_each_member's_sign": {"agree": 6, "disagree": 0}, "on_each_pair's_order": {"agree": 14, "disagree": 0, "too_close_to_tell": 1}, "mean_difference": 0.828, "mean_absolute_difference_as_percent_of_the_mean_size": 29.9, "mean_absolute_difference_in_changes_between_members_as_percent_of_their_mean_size": 6.4}, "rev-vdW-DF2 against r²SCAN+rVV10": {"on_each_member's_sign": {"agree": 6, "disagree": 0}, "on_each_pair's_order": {"agree": 14, "disagree": 0, "too_close_to_tell": 1}, "mean_difference": 0.287, "mean_absolute_difference_as_percent_of_the_mean_size": 10.3, "mean_absolute_difference_in_changes_between_members_as_percent_of_their_mean_size": 8.6}}}, {"quantity": "the change of the work function, in eV", "methods_and_checks": [{"for": ["1.1 per nm², or 1/12 for each (1×1) cell of the unreconstructed face", "3.3 per nm², or 1/4 for each (1×1) cell of the unreconstructed face", "4.3 per nm², or 1/3 for each (1×1) cell of the unreconstructed face", "6.5 per nm², or 1/2 for each (1×1) cell of the unreconstructed face"], "about": "r²SCAN+rVV10, on the lowest structures that a search on learned potentials and DFT's relaxations found. A mean or a change counts from the starting surface. RPBE and rev-vdW-DF2 are single points on the r²SCAN+rVV10 structures and lattice, and of those only rev-vdW-DF2 has dispersion. The cell keeps the untreated lattice, so a modified layer can be strained. Energies have no zero-point, thermal or spin–orbit terms, and none is a barrier. Against measurements, r²SCAN+rVV10 overbound atoms on metals by a mean 12% of their bonds (28% for halogens), where RPBE erred by 5%, and its shifts of levels were off by 38%. Both missed our marks."}, {"for": ["9.8 per nm², or 3/4 for each (1×1) cell of the unreconstructed face", "13.0 per nm², or 1 for each (1×1) cell of the unreconstructed face"], "about": "r²SCAN+rVV10, on the lowest structures that a search on learned potentials and DFT's relaxations found. A mean or a change counts from the starting surface. RPBE and rev-vdW-DF2 are single points on the r²SCAN+rVV10 structures and lattice, and of those only rev-vdW-DF2 has dispersion. The cell keeps the untreated lattice, so a modified layer can be strained. Energies have no zero-point, thermal or spin–orbit terms, and none is a barrier. Against measurements, r²SCAN+rVV10 overbound atoms on metals by a mean 12% of their bonds (28% for halogens), where RPBE erred by 5%, and its shifts of levels were off by 38%. Both missed our marks. A rebuilt layer's shift of levels depends on the structure that its search ended in, which all the methods share. In 76 such layers a second search moved it by a mean 22% (0.24 eV) in r²SCAN+rVV10, and by up to 2 eV, with a change of sign. It moved 78 plain overlayers' shifts by a mean 4%, and seven of those by 0.05 to 0.5 eV."}], "members": [{"member": "1.1 per nm², or 1/12 for each (1×1) cell of the unreconstructed face", "r²SCAN+rVV10": -0.27, "RPBE": -0.24, "rev-vdW-DF2": -0.25}, {"member": "3.3 per nm², or 1/4 for each (1×1) cell of the unreconstructed face", "r²SCAN+rVV10": -0.68, "RPBE": -0.57, "rev-vdW-DF2": -0.61}, {"member": "4.3 per nm², or 1/3 for each (1×1) cell of the unreconstructed face", "r²SCAN+rVV10": -0.89, "RPBE": -0.77, "rev-vdW-DF2": -0.81}, {"member": "6.5 per nm², or 1/2 for each (1×1) cell of the unreconstructed face", "r²SCAN+rVV10": -0.83, "RPBE": -0.73, "rev-vdW-DF2": -0.75}, {"member": "9.8 per nm², or 3/4 for each (1×1) cell of the unreconstructed face", "r²SCAN+rVV10": 0.48, "RPBE": 0.5, "rev-vdW-DF2": 0.45}, {"member": "13.0 per nm², or 1 for each (1×1) cell of the unreconstructed face", "r²SCAN+rVV10": 0.23, "RPBE": 0.3, "rev-vdW-DF2": 0.23}], "agreement": {"margin": 0.03, "all methods": {"on_each_member's_sign": {"agree": 6, "disagree": 0}, "on_each_pair's_order": {"agree": 15, "disagree": 0}}, "RPBE against r²SCAN+rVV10": {"on_each_member's_sign": {"agree": 6, "disagree": 0}, "on_each_pair's_order": {"agree": 15, "disagree": 0}, "mean_difference": 0.075, "mean_absolute_difference_as_percent_of_the_mean_size": 13.3, "mean_absolute_difference_in_changes_between_members_as_percent_of_their_mean_size": 7.4}, "rev-vdW-DF2 against r²SCAN+rVV10": {"on_each_member's_sign": {"agree": 6, "disagree": 0}, "on_each_pair's_order": {"agree": 15, "disagree": 0}, "mean_difference": 0.0367, "mean_absolute_difference_as_percent_of_the_mean_size": 8.3, "mean_absolute_difference_in_changes_between_members_as_percent_of_their_mean_size": 8.0}}}, {"quantity": "the energy to take off Nb(g), in eV", "methods_and_checks": ["r²SCAN+rVV10. Each value is one local removal from the lowest structure that a search found, with ligands from within 5 Å. What stays behind was only relaxed, so a value is an upper bound, and can jump by several eV between members with the atom that was within reach and how well its hole heals. All the methods share those structures, so their agreement doesn't make such a jump a trend in etching. None has been checked against a measurement. RPBE and rev-vdW-DF2 are single points on the r²SCAN+rVV10 structures and lattice, and of those only rev-vdW-DF2 has dispersion. The cell keeps the untreated lattice, so a modified layer can be strained. Energies have no zero-point, thermal or spin–orbit terms, and none is a barrier."], "members": [{"member": "1.1 per nm², or 1/12 for each (1×1) cell of the unreconstructed face", "note": "Bonds cut: 6 Nb–Nb and 1 Nb–I.", "r²SCAN+rVV10": 8.09, "RPBE": 7.53, "rev-vdW-DF2": 8.62}, {"member": "3.3 per nm², or 1/4 for each (1×1) cell of the unreconstructed face", "note": "Bonds cut: 6 Nb–Nb and 1 Nb–I.", "r²SCAN+rVV10": 7.92, "RPBE": 7.34, "rev-vdW-DF2": 8.47}, {"member": "4.3 per nm², or 1/3 for each (1×1) cell of the unreconstructed face", "note": "Bonds cut: 6 Nb–Nb and 1 Nb–I.", "r²SCAN+rVV10": 8.01, "RPBE": 7.49, "rev-vdW-DF2": 8.54}, {"member": "6.5 per nm², or 1/2 for each (1×1) cell of the unreconstructed face", "note": "Bonds cut: 7 Nb–Nb and 1 Nb–I.", "r²SCAN+rVV10": 7.84, "RPBE": 7.38, "rev-vdW-DF2": 8.45}], "agreement": {"margin": 0.03, "all methods": {"on_each_member's_sign": {"agree": 4, "disagree": 0}, "on_each_pair's_order": {"agree": 5, "disagree": 1}}, "RPBE against r²SCAN+rVV10": {"on_each_member's_sign": {"agree": 4, "disagree": 0}, "on_each_pair's_order": {"agree": 5, "disagree": 1}, "mean_difference": -0.53, "mean_absolute_difference_as_percent_of_the_mean_size": 6.7, "mean_absolute_difference_in_changes_between_members_as_percent_of_their_mean_size": 47.6}, "rev-vdW-DF2 against r²SCAN+rVV10": {"on_each_member's_sign": {"agree": 4, "disagree": 0}, "on_each_pair's_order": {"agree": 5, "disagree": 0, "too_close_to_tell": 1}, "mean_difference": 0.555, "mean_absolute_difference_as_percent_of_the_mean_size": 7.0, "mean_absolute_difference_in_changes_between_members_as_percent_of_their_mean_size": 31.0}}}, {"quantity": "the energy to take off NbI₃(g), in eV", "methods_and_checks": ["r²SCAN+rVV10. Each value is one local removal from the lowest structure that a search found, with ligands from within 5 Å. What stays behind was only relaxed, so a value is an upper bound, and can jump by several eV between members with the atom that was within reach and how well its hole heals. All the methods share those structures, so their agreement doesn't make such a jump a trend in etching. None has been checked against a measurement. RPBE and rev-vdW-DF2 are single points on the r²SCAN+rVV10 structures and lattice, and of those only rev-vdW-DF2 has dispersion. The cell keeps the untreated lattice, so a modified layer can be strained. Energies have no zero-point, thermal or spin–orbit terms, and none is a barrier."], "members": [{"member": "3.3 per nm², or 1/4 for each (1×1) cell of the unreconstructed face", "note": "Bonds cut: 6 Nb–Nb and 8 Nb–I. It had none of its 3 ligands, and took 3 from other atoms.", "r²SCAN+rVV10": 10.31, "RPBE": 7.79, "rev-vdW-DF2": 9.88}, {"member": "4.3 per nm², or 1/3 for each (1×1) cell of the unreconstructed face", "note": "Bonds cut: 6 Nb–Nb and 5 Nb–I. It had 1 of its 3 ligands, and took 2 from other atoms. With the rest in its lowest known form it would be 10.12 eV in r²SCAN+rVV10.", "r²SCAN+rVV10": 10.26, "RPBE": 7.62, "rev-vdW-DF2": 9.82}, {"member": "6.5 per nm², or 1/2 for each (1×1) cell of the unreconstructed face", "note": "Bonds cut: 7 Nb–Nb and 8 Nb–I. It had 1 of its 3 ligands, and took 2 from other atoms. With the rest in its lowest known form it would be 8.29 eV in r²SCAN+rVV10.", "r²SCAN+rVV10": 8.49, "RPBE": 5.74, "rev-vdW-DF2": 8.37}, {"member": "9.8 per nm², or 3/4 for each (1×1) cell of the unreconstructed face", "note": "Bonds cut: 2 Nb–Nb and 4 Nb–I. It had 3 of its 3 ligands already. With the rest in its lowest known form it would be 2.47 eV in r²SCAN+rVV10.", "r²SCAN+rVV10": 3.08, "RPBE": 0.72, "rev-vdW-DF2": 3.15}, {"member": "13.0 per nm², or 1 for each (1×1) cell of the unreconstructed face", "note": "Bonds cut: 2 Nb–Nb and 3 Nb–I. It had 3 of its 3 ligands already.", "r²SCAN+rVV10": 2.58, "RPBE": 0.73, "rev-vdW-DF2": 2.69}], "agreement": {"margin": 0.03, "all methods": {"on_each_member's_sign": {"agree": 5, "disagree": 0}, "on_each_pair's_order": {"agree": 9, "disagree": 0, "too_close_to_tell": 1}}, "RPBE against r²SCAN+rVV10": {"on_each_member's_sign": {"agree": 5, "disagree": 0}, "on_each_pair's_order": {"agree": 9, "disagree": 0, "too_close_to_tell": 1}, "mean_difference": -2.42, "mean_absolute_difference_as_percent_of_the_mean_size": 34.9, "mean_absolute_difference_in_changes_between_members_as_percent_of_their_mean_size": 9.2}, "rev-vdW-DF2 against r²SCAN+rVV10": {"on_each_member's_sign": {"agree": 5, "disagree": 0}, "on_each_pair's_order": {"agree": 10, "disagree": 0}, "mean_difference": -0.162, "mean_absolute_difference_as_percent_of_the_mean_size": 3.4, "mean_absolute_difference_in_changes_between_members_as_percent_of_their_mean_size": 7.1}}}, {"quantity": "the energy to take off NbI₅(g), in eV", "methods_and_checks": ["r²SCAN+rVV10. Each value is one local removal from the lowest structure that a search found, with ligands from within 5 Å. What stays behind was only relaxed, so a value is an upper bound, and can jump by several eV between members with the atom that was within reach and how well its hole heals. All the methods share those structures, so their agreement doesn't make such a jump a trend in etching. None has been checked against a measurement. RPBE and rev-vdW-DF2 are single points on the r²SCAN+rVV10 structures and lattice, and of those only rev-vdW-DF2 has dispersion. The cell keeps the untreated lattice, so a modified layer can be strained. Energies have no zero-point, thermal or spin–orbit terms, and none is a barrier."], "members": [{"member": "9.8 per nm², or 3/4 for each (1×1) cell of the unreconstructed face", "note": "Bonds cut: 2 Nb–Nb and 11 Nb–I. It had 5 of its 5 ligands, but by the net change it left 2 of those behind, and took 2 from other atoms. With the rest in its lowest known form it would be 4.46 eV in r²SCAN+rVV10.", "r²SCAN+rVV10": 4.65, "RPBE": 0.92, "rev-vdW-DF2": 4.09}, {"member": "13.0 per nm², or 1 for each (1×1) cell of the unreconstructed face", "note": "Bonds cut: 2 Nb–Nb and 6 Nb–I. It had 5 of its 5 ligands, but by the net change it left 1 of those behind, and took 1 from other atoms.", "r²SCAN+rVV10": 2.19, "RPBE": -0.85, "rev-vdW-DF2": 1.99}], "agreement": {"margin": 0.03, "all methods": {"on_each_member's_sign": {"agree": 1, "disagree": 1}, "on_each_pair's_order": {"agree": 1, "disagree": 0}}, "RPBE against r²SCAN+rVV10": {"on_each_member's_sign": {"agree": 1, "disagree": 1}, "on_each_pair's_order": {"agree": 1, "disagree": 0}, "mean_difference": -3.39, "mean_absolute_difference_as_percent_of_the_mean_size": 99.0, "mean_absolute_difference_in_changes_between_members_as_percent_of_their_mean_size": 28.0}, "rev-vdW-DF2 against r²SCAN+rVV10": {"on_each_member's_sign": {"agree": 2, "disagree": 0}, "on_each_pair's_order": {"agree": 1, "disagree": 0}, "mean_difference": -0.38, "mean_absolute_difference_as_percent_of_the_mean_size": 11.1, "mean_absolute_difference_in_changes_between_members_as_percent_of_their_mean_size": 14.6}}}]}